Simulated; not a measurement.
{"formula": "Ag2CdGeTe2Se2", "space_group": "C2", "property": "point defect", "of": {"defect": "N on Te's site"}, "method": {"name": "DD-RSH-CAM supercell at one k-point, with the atoms held where r²SCAN+rVV10 left them after a search in PBEsol, and corrected for its size", "program": "VASP 6.6.1, with our DFT code for the band gap and the permittivities, and pydefect 0.10.1 for the correction", "known_error": "Four deep acceptors' levels were 0.4 to 1.2 eV deeper than measured."}, "notes": ["Those differ slightly, which adds to the error of any difference between the runs, and can by itself fail a check.", "Charges from +1 to −1 were calculated, in a supercell of 48 atoms whose images lie 11.5 Å apart. There, at one mean-value k-point, away from Γ, VASP relaxed eight defect structures with PBEsol, and then, with r²SCAN+rVV10, the best at each charge that the defect held. A relaxation stops, often at its first step in the second functional, once it is predicted to gain under 4 meV more in the first or 8 meV in the second, and that gain is counted. One that runs out of steps may have up to 50 meV left. The size correction (after Kumagai and Oba) uses a static permittivity of 11.1 to 12.1 by axis, from our DFT code's perturbation theory with r²SCAN. That functional gives this crystal a direct gap of only 0.35 eV, so the permittivity is a rough one, from a coarse k-mesh that avoids the points of high symmetry.", "Only the nearest neighbours are listed, so longer bonds may be left out.", "The remaining notes are on the crystal's structure and ground state.", "The ground state's two gaps alone don't show whether spin–orbit coupling has inverted the bands.", "r²SCAN+rVV10 puts Cu's and Ag's filled d levels too high, so such a compound's gap is typically 0.6 to 1.1 eV too narrow, and can close.", "With spin–orbit coupling a gap in r²SCAN+rVV10 is usually too narrow, unless the bands are inverted, so it needn't be nearer the real one than the gap without."], "caution": "Some of these results are doubtful; see the notes after them.", "values": {"host_band_gap_eV": 1.01, "stable_charges": [0, -1], "transition_levels": [{"charges": "0/-1", "above_valence_band_eV": null, "below_conduction_band_eV": null}]}, "structure": {"cell": {"a": 13.625, "b": 6.096, "c": 6.067, "beta": 115.02}, "sites": [["Ag", "4c", 0.2481, 0, 0.2837], ["Cd", "2a", 0, 0.5347, 0], ["Ge", "2b", 0, 0.0522, 0.5], ["Te", "4c", 0.1307, 0.7986, 0.8459], ["Se", "4c", 0.114, 0.2608, 0.3693]], "relaxed_in": "r²SCAN+rVV10", "starting_structure": "a calculated one from the Open Quantum Materials Database"}, "ground_state": {"method": "r²SCAN+rVV10", "program": "our DFT code", "energy_above_hull_meV_per_atom": 34, "magnetic_order": "none"}, "notes_on_the_results": {"notes": ["VASP then ran DD-RSH-CAM on two of the defect's structures and on the perfect cell, with the atoms held. Those are the states that were stable in r²SCAN or might become so, and the hybrid hasn't tested any other charge. The valence-band top is the perfect cell's highest level, moved by r²SCAN's step from its k-point to the true top, and the gap of 1.0 eV is DD-RSH-CAM's by our DFT code. These values leave out spin–orbit coupling, which narrows the ground state's gap by 0.11 eV. DD-RSH-CAM's share of exact exchange falls from 100% at short range to 10% at long range, which is the inverse of the crystal's electronic permittivity, and is half way between at 0.4 Å.", "A carrier is widely spread in the hybrid. In so small a cell its exchange with itself and the size correction then make its level too deep, so that isn't settled. In our tests such acceptors came out 0.15 to 0.35 eV deeper than measured.", "As the Fermi level rises through the gap, the defect's charge goes from 0 to −1. (0/−1) isn't settled, and came out 0.12 eV above the valence-band top and 0.88 eV below the conduction-band bottom. No positive state was found to be stable in the gap.", "Counting from the valence-band top, the study from r²SCAN+rVV10's energies, in HSE06's gap of 0.8 eV, has (0/−1) shallow, about 0.054 eV from the valence-band top by a hydrogen-like model.", "At a charge of −1, it has 1 Ge at 1.82 Å, 2 Ag at 2.21 to 2.24 Å and 1 Cd at 2.22 Å, where Te had 1 Ge at 2.61 Å, 2 Ag at 2.74 to 2.79 Å and 1 Cd at 2.84 Å, and lies 0.4 Å off the site, and 2 Ag atoms have moved 0.7 to 0.9 Å towards the defect's site. At a charge of 0, with one unpaired electron, it has 1 Ge at 1.82 Å, 2 Ag at 2.20 to 2.24 Å and 1 Cd at 2.23 Å, where Te had 1 Ge at 2.61 Å, 2 Ag at 2.74 to 2.79 Å and 1 Cd at 2.84 Å, and lies 0.4 Å off the site, and 2 Ag atoms have moved 0.7 to 0.9 Å towards the defect's site.", "At a charge of −1, DD-RSH-CAM leaves a force of 0.9 eV/Å, net of any in the perfect cell, on an atom, so that state might gain up to some tenths of an eV by relaxing. At a charge of 0 a carrier has a wide orbital, which in so small a cell gains up to 0.16 eV too much by exchange with itself, so it may be bound that much less."]}, "run_times": {"this_property": ["Our DFT code, r²SCAN DFPT permittivity and Born charges with their ground state (8 atoms, 180 k-points, further k-points of its own for the field's response): 3.5 min on 16 vCPUs (AMD EPYC).", "Our DFT code, RPA@r²SCAN dielectric matrix at one q-point with its ground state (8 atoms, 4 k-points, 953 empty bands, 150 eV screening cutoff): 22 s on 16 vCPUs (AMD EPYC).", "Our DFT code, DD-RSH-CAM single point (8 atoms, 75 k-points): 2.3 min on 16 vCPUs (AMD EPYC).", "Our DFT code, DD-RSH-CAM's screened stand-in single point with band energies (8 atoms, 75 k-points, bands at 2 k-points): 3.1 min on 16 vCPUs (AMD EPYC).", "Our DFT code, r²SCAN single point, 2 runs (8 atoms): 8 s (48 k-points) and 28 s (180 k-points) on 4 vCPUs (Intel Xeon 6975P-C).", "Our DFT code, r²SCAN single point with band energies, 2 runs (8 atoms, 96 k-points): 15 s (bands at 5 k-points) and 68 s (bands at 185 k-points) on 4 vCPUs (Intel Xeon 6975P-C).", "Our DFT code, HSE06 single point with band energies (8 atoms, 75 k-points, bands at 2 k-points): 2.5 min on 16 vCPUs (AMD EPYC).", "Our DFT code, HSE06 single point (8 atoms, 75 k-points): 2.0 min on 16 vCPUs (AMD EPYC).", "Our DFT code, r²SCAN single point with band energies (8 atoms, 75 k-points, bands at 4 k-points): 16 s on 4 vCPUs (AMD EPYC).", "Our DFT code, r²SCAN DFPT permittivity and Born charges with their ground state (8 atoms, 32 k-points): 2.2 min on 16 vCPUs (AMD EPYC).", "Our DFT code, r²SCAN DFPT Γ-point phonons with their ground state (8 atoms, 32 k-points): 26 s on 16 vCPUs (AMD EPYC).", "pydefect, finite-size charge corrections, 9 runs: 2 to 3 s each on 4 vCPUs, summing to 26 s.", "Its runs, timed or not, include those on the perfect crystal, and the semilocal search for the defect's structures."]}}